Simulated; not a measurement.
{"material": "P-6m2 WN(10-12) on P6₃mc MoN(10-10)", "family": "joints between two conductors", "design": {"substrate": "MoN", "film": "WN", "fit": 1}, "method": "One abrupt interface between two stoichiometric slabs in vacuum, at 0 K, with the film strained to the substrate. Indices are on the axes of each space group's standard setting. Each crystal was relaxed beforehand in r²SCAN+rVV10 in VASP. The learned potential PET-MAD ranked its faces and endings, and with D3 chose the arrangement, and but for magnetic metals and some other magnets set the film's thinning and inner displacements and each slab's far face, which DFT holds as they are. r²SCAN+rVV10 in our DFT code (PAW, 480 eV, dipole correction) relaxed up to 6 Å on each side of the interface, and the same atoms of each slab alone, for up to three pairs of endings. The values are those of the pair with the highest work of separation less the cost of its two cuts, which is the potential's less what the bare slabs gain in DFT. That pair's bare substrate is then looked up in a table, made once beforehand, of the slabs that this library's calculations relaxed for the same cut of that face. The lowest in the same cell and on the same k-mesh is taken, unless one on another mesh, or in a smaller cell that tiles this one, is clearly lower. Any with more paired anions is passed over. The table's slab is run as it stands, in this cell and on this k-mesh, and here it's 0.17 J/m² lower than the search's own. So the work of separation, the substrate's bare levels and the contact potential are that slab's. The bare film is the search's own, and may not be its lowest.", "check_against_measurements": {"summary": "The works were compared with published values for 30 pairs. The 6 pairs of solid elements, whose values rest on estimated surface energies, were 0.27 J/m² off (root mean square), but the 24 of a metal on a carbide, nitride or boride, mostly measured as liquid drops and then raised by 28% (the median by which the solid metals' calculated surface energies exceed their liquids' measured surface tensions), were 1.3 J/m² too high on average, and their differences hardly beat predicting none (1.15 against 1.26 J/m²). The work functions of 41 faces, nearly all of elements, were 0.31 eV off, and 0.11 eV too low on average. Works between other compounds, and the distance, are unchecked. About a fifth of the library was added after this comparison: most of its magnets, ordered alloys and semimetals, every crystal of over 24 atoms, and those with Pr, Nd or a noble gas.", "properties": {"work of separation": {"bar": "missed, with an error in a change of 1.18 J/m², against a bar of 0.45 and 1.44 for predicting no change", "least_change_taken_as_resolved": "1.45 J/m²"}, "contact potential": {"bar": "missed, with an error in a change of 0.41 eV, against a bar of 0.30 and 0.82 for predicting no change", "least_change_taken_as_resolved": "0.45 eV"}}}, "warnings": ["Nothing tests how far the two crystals would react in time, or whether this interface could be grown. Other faces, endings or oxygen contents can give very different values."], "caution": "Some of these results are doubtful; see the notes after them.", "substrate": {"formula": "MoN", "space_group": "P6_3mc", "lattice_lengths_A": [5.733, 5.733, 5.637], "face": "(10-10)", "cells_in_the_ending": 1, "outer_planes_before_relaxing": "N₂, Mo₄ at 0.8 Å, N₂ at 1.7 Å, N₂ at 2.5 Å", "on_the_relaxed_bare_face": "each element's outermost atom lies at a depth of 0.0 Å for N and 0.7 Å for Mo", "bare_work_function_eV": 4.8}, "film": {"formula": "WN", "space_group": "P-6m2", "lattice_lengths_A": [2.845, 2.845, 2.888], "face": "(10-12)", "cells_in_the_ending": 1, "outer_planes_before_relaxing": "W, N at 0.8 Å, W at 1.2 Å, N at 2.1 Å", "on_the_relaxed_bare_face": "each element's outermost atom lies at a depth of 0.0 Å for W and 0.6 Å for N", "note": "The lattice lengths are the unstrained crystal's, and the bare levels the strained film's.", "bare_work_function_eV": null}, "fit": "2 cells of WN(10-12) on 1 of MoN(10-10), with [1-210] along [0001], in 32.3 Å² and 88 atoms; the film is strained by +0.4% and −0.9% in the plane and +0.3% along its normal", "values": {"work_of_separation_J_per_m2": null, "shortest_distance_across_A": 1.88, "contact_potential_eV": null}, "standard_errors": {"work_of_separation_J_per_m2": null, "contact_potential_eV": null}, "definitions": {"work_of_separation_J_per_m2": "The energy to part the interface into two relaxed slabs, with the film still strained.", "shortest_distance_across_A": "The shortest distance between an atom of the substrate and one of the film.", "contact_potential_eV": "The film's work function less the substrate's, on the bare faces that join.", "standard_errors": "Rough allowances for tied endings or joined cells, a field in a slab, charge in r²SCAN's bands or a semimetal's gap on the k-mesh. They aren't statistical, and leave out the method's own error."}, "search": ["MoN ends, before relaxing and in one cell of its face, in N₂, Mo₄ at 0.8 Å, N₂ at 1.7 Å, N₂ at 2.5 Å", "WN ends, before relaxing and in one cell of its face, in W, N at 0.8 Å, W at 1.2 Å, N at 2.1 Å"], "other_endings": null, "bonding": "shortest distance across 1.88 Å (W–N, the film's atom first); contacts within 1.17 times their covalent radii and 0.7 Å of both atoms' shortest: W–N 9.3 per nm² at 1.88–2.12 Å, W–Mo 3.1 per nm² at 2.76 Å", "structure": {"cell_A": [[5.637, 0.0, 0.0], [0.0, 5.733, 0.0], [0.0, 0.0, 40.32]], "symbols": "N N Mo Mo Mo Mo N N N N Mo Mo Mo Mo N N N N Mo Mo Mo Mo N N N N Mo Mo Mo Mo N N N N Mo Mo Mo Mo N N N N Mo Mo Mo Mo N N N W N W N W N W N W N W N W N W N W N W N W N W N W N W N W N W N W N W N W N W", "substrate_atoms": 48, "positions_from_the_learned_potential_A": [[4.26, 2.86, 6.66], [4.22, 5.73, 6.65], [5.54, 4.35, 7.4], [5.55, 1.38, 7.4], [2.9, 1.47, 7.41], [2.9, 4.26, 7.41], [1.39, 2.86, 7.88], [1.44, 5.73, 7.88], [4.24, 4.29, 8.96], [4.24, 1.43, 8.96], [2.78, 2.87, 9.66], [2.8, 5.72, 9.7], [0.05, 0.0, 9.69], [0.02, 2.86, 9.77], [1.44, 4.3, 10.57], [1.45, 1.43, 10.57], [4.29, 5.73, 11.38], [4.11, 2.87, 11.39], [0.01, 1.55, 12.17], [0.01, 4.18, 12.17], [2.83, 4.42, 12.3], [2.83, 1.32, 12.3], [1.28, 5.73, 13.06], [1.46, 2.87, 13.07], [4.27, 1.43, 13.89], [4.27, 4.3, 13.89], [2.83, 0.0, 14.59], [2.79, 2.87, 14.72], [5.61, 2.87, 14.72], [0.01, 0.0, 14.85], [1.46, 1.43, 15.56], [1.43, 4.3, 15.53], [4.29, 2.84, 16.37], [4.09, 5.72, 16.37], [5.61, 4.38, 17.14], [0.01, 1.3, 17.14], [2.83, 1.54, 17.3], [2.79, 4.14, 17.18], [1.28, 2.84, 18.04], [1.51, 5.71, 17.98], [4.13, 4.34, 18.86], [4.33, 1.49, 18.83], [2.85, 2.81, 19.68], [2.89, 0.2, 19.63], [0.04, 5.62, 19.54], [5.6, 3.02, 19.73], [1.53, 4.37, 20.33], [1.25, 1.42, 20.46], [5.39, 2.24, 33.67], [3.98, 3.4, 32.94], [3.98, 5.49, 32.52], [2.57, 1.16, 31.9], [5.39, 3.38, 31.31], [3.98, 4.82, 30.54], [3.98, 1.2, 30.21], [2.57, 2.63, 29.34], [5.39, 4.82, 28.91], [3.97, 0.53, 28.1], [3.98, 2.69, 27.68], [2.56, 4.1, 26.87], [5.39, 0.52, 26.46], [3.99, 1.95, 25.63], [3.98, 4.11, 25.17], [2.56, 5.51, 24.41], [5.35, 1.9, 24.07], [4.0, 3.42, 23.07], [3.97, 5.51, 22.86], [2.52, 1.4, 22.06], [2.57, 2.24, 33.67], [1.16, 3.4, 32.94], [1.16, 5.49, 32.52], [5.39, 1.16, 31.9], [2.57, 3.38, 31.31], [1.16, 4.82, 30.54], [1.16, 1.2, 30.21], [5.38, 2.63, 29.34], [2.57, 4.82, 28.91], [1.16, 0.53, 28.1], [1.16, 2.69, 27.68], [5.39, 4.11, 26.86], [2.56, 0.51, 26.47], [1.15, 2.01, 25.58], [1.16, 4.1, 25.28], [5.39, 5.53, 24.4], [2.61, 1.89, 24.12], [1.06, 3.8, 22.08], [1.14, 5.66, 22.84], [5.33, 1.28, 21.91]], "relaxed_positions_A": [[4.26, 2.86, 6.66], [4.22, 5.73, 6.65], [5.54, 4.35, 7.4], [5.55, 1.38, 7.4], [2.9, 1.47, 7.41], [2.9, 4.26, 7.41], [1.39, 2.86, 7.88], [1.44, 5.73, 7.88], [4.24, 4.29, 8.96], [4.24, 1.43, 8.96], [2.78, 2.87, 9.66], [2.8, 5.72, 9.7], [0.05, 0.0, 9.69], [0.02, 2.86, 9.77], [1.44, 4.3, 10.57], [1.45, 1.43, 10.57], [4.29, 5.73, 11.38], [4.11, 2.87, 11.39], [0.01, 1.55, 12.17], [0.01, 4.18, 12.17], [2.83, 4.42, 12.3], [2.83, 1.32, 12.3], [1.28, 5.73, 13.06], [1.46, 2.87, 13.07], [4.27, 1.43, 13.89], [4.27, 4.3, 13.89], [2.83, 0.0, 14.59], [2.79, 2.87, 14.72], [5.61, 2.87, 14.72], [0.01, 0.0, 14.85], [1.47, 1.43, 15.55], [1.44, 4.3, 15.54], [4.27, 2.85, 16.37], [4.11, 5.72, 16.38], [5.64, 4.39, 17.13], [0.0, 1.32, 17.13], [2.83, 1.52, 17.29], [2.82, 4.17, 17.24], [1.31, 2.85, 18.04], [1.45, 5.73, 18.02], [4.17, 4.29, 18.87], [4.34, 1.45, 18.85], [2.81, 2.76, 19.6], [2.88, 0.16, 19.59], [0.04, 5.53, 19.62], [5.63, 2.99, 19.75], [1.59, 4.34, 20.36], [1.27, 1.37, 20.47], [5.41, 2.31, 33.73], [4.0, 3.46, 32.99], [4.0, 5.56, 32.57], [2.59, 1.23, 31.95], [5.41, 3.45, 31.36], [4.0, 4.89, 30.59], [4.0, 1.27, 30.26], [2.59, 2.7, 29.39], [5.41, 4.89, 28.97], [4.0, 0.6, 28.15], [4.0, 2.76, 27.73], [2.59, 4.16, 26.92], [5.42, 0.61, 26.49], [4.01, 1.99, 25.68], [4.0, 4.17, 25.23], [2.59, 5.58, 24.45], [5.37, 1.98, 24.11], [4.01, 3.5, 23.16], [4.0, 5.6, 22.91], [2.54, 1.42, 22.09], [2.59, 2.31, 33.73], [1.18, 3.46, 32.99], [1.18, 5.56, 32.57], [5.41, 1.23, 31.95], [2.59, 3.45, 31.36], [1.18, 4.89, 30.59], [1.18, 1.27, 30.26], [5.41, 2.7, 29.39], [2.59, 4.89, 28.97], [1.18, 0.6, 28.15], [1.18, 2.76, 27.73], [5.41, 4.17, 26.92], [2.58, 0.6, 26.5], [1.18, 2.1, 25.61], [1.18, 4.17, 25.32], [5.41, 5.59, 24.45], [2.64, 1.98, 24.15], [1.14, 3.83, 22.12], [1.17, 5.7, 22.9], [5.42, 1.36, 21.97]], "largest_force_eV_per_A": 0.06}, "notes_on_the_results": {"warnings": ["The crystals have begun to react or mix, and the values include that. These atoms have lost at least half of their shortest bonds to their own crystal, and are bonded to the other: 1 W of WN (from N to N).", "Alone, the slab of MoN has rearranged, moving an atom of N by 1.3 Å. Its bare levels are that slab's, and the work is measured against it.", "The method joins the film to the table's slab again only where under 0.5 J/m² of work is left, so this joined cell is the search's own, and may not be the lowest. A lower one would have a higher work, and could have another line-up and dipole.", "The comparison with measurements had each search's own bare slabs and joined cell, so it doesn't test a work that is found this way.", "Another pair of endings ties with the first, in this ranking or in the potential's alone, so its values could have come first."], "why_null": "Values of bare_work_function_eV, work_of_separation_J_per_m2, contact_potential_eV and other_endings that aren't known to be sound are left out."}, "run_times": ["structure search with the learned potential PET-MAD and D3 (88 atoms): 251 s on 16 vCPUs (AMD EPYC).", "r²SCAN+rVV10 relaxation of a slab in our DFT code, 5 runs (40 to 88 atoms): 58 to 665 s each on 16 vCPUs (AMD EPYC, Intel Xeon).", "r²SCAN+rVV10 single point of a slab in our DFT code, 5 runs (40 to 88 atoms): 45 to 192 s each on 16 vCPUs (AMD EPYC, Intel Xeon).", "r²SCAN+rVV10 single point of the table's slab in our DFT code (48 atoms): 37 s on 16 vCPUs (AMD EPYC)."]}